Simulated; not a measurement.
{"formula": "RbAg2Zn2Br7", "space_group": "R32", "property": "effective masses", "method": {"name": "r²SCAN+rVV10 without spin–orbit coupling or phonons, as the bare bands' conductivity masses, averaged over each edge's carriers at 300 K", "program": "The DFT code and BoltzTraP2 26.3.1", "known_error": "In our tests against HSE06 with spin–orbit coupling, r²SCAN's mean masses were 8% off for the electrons of 12 semiconductors and 13% off for the holes of nine, which were mostly too light."}, "notes": ["A carrier's mass is the harmonic mean over directions.", "The distance to the next band is the least at one k-point, among the states within 0.1 eV of the edge.", "Spin–orbit coupling splits a degenerate valence top, and can make the holes' density-of-states mass lighter.", "Values are capped at 50 mₑ. A heavier mass is only rough, and the interpolation's noise can make it far too light.", "Coordinates of k are in the reciprocal axes of the conventional cell.", "The remaining notes are on the crystal's structure and ground state.", "r²SCAN+rVV10 puts Cu's and Ag's filled d levels too high, so such a compound's gap is typically 1 to 2 eV too narrow, and can close."], "structure": {"cell": {"a": 7.154, "c": 33.818}, "sites": [["Rb", "3a", 0, 0, 0], ["Ag", "6c", 0, 0, 0.2542], ["Zn", "6c", 0, 0, 0.4282], ["Br", "3b", 0, 0, 0.5], ["Br", "18f", -0.0002, 0.3629, 0.2596]], "relaxed_in": "r²SCAN+rVV10", "starting_structure": "a calculated one from the Alexandria database"}, "values": {"electron_mass_mₑ": 0.39, "electron_masses_by_direction_mₑ": {"in the ab plane": 0.34, "along c": 0.55}, "electron_density_of_states_mass_mₑ": 0.39, "effective_density_of_conduction_states_at_300_K_per_cm3": 6.2e+18, "conduction_bottom_at": "Γ", "distance_to_the_next_conduction_band_eV": 0.72, "hole_mass_mₑ": 1.5, "hole_masses_by_direction_mₑ": {"in the ab plane": 0.97, "along c": "over 50"}, "hole_density_of_states_mass_mₑ": 5.0, "effective_density_of_valence_states_at_300_K_per_cm3": 2.8e+20, "valence_top_at": "zone-boundary point k = (0, 0, 1.5)", "distance_to_the_next_valence_band_eV": 0.0}, "ground_state": {"method": "r²SCAN+rVV10", "program": "dft", "energy_above_hull_meV_per_atom": 144, "magnetic_order": "none"}, "notes_on_the_results": {"notes": ["The valence band comes within 0.02 eV of its top at Γ too.", "Holes, whose edge lies at the zone-boundary point k = (0, 0, 1.5): 0.97 mₑ in the ab plane and 1300 along c, with a harmonic mean of 1.46. Their band comes within 0.02 eV of that edge at Γ, where the gap counts as direct. Their density-of-states mass, with all bands and valleys, is 5.03 mₑ. Two bands meet at the edge, to within 5 meV."]}, "run_times": {"this_property": ["r²SCAN+rVV10 single point with band energies, 2 runs (12 atoms, 25 k-points): 16 s (bands at 1 k-point) and 30 s (bands at 16 k-points) on 4 vCPUs (Intel Xeon).", "r²SCAN+rVV10 single point with band energies, 5 runs (12 atoms, 25 k-points): from 12 s (bands at 79 k-points) to 54 s (bands at 320 k-points) on 16 vCPUs (Intel Xeon), summing to 2.4 min.", "BoltzTraP2, band interpolation and Boltzmann transport (12 atoms, 6 bands, 183 irreducible k-points): 6 s on 4 vCPUs (AMD EPYC).", "Together these used 41 vCPU-minutes."]}}